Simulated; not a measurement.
{"formula": "YNi2Te3", "space_group": "P2_1/m", "property": "relaxed structure and formation energy", "method": {"name": "r²SCAN", "program": "dft", "known_error": "On compounds other than oxides and halides in our tests, it missed measured formation enthalpies by 0.06 eV per atom and volumes by 1.6% on average. Its competing phases and elements may have used any of our builds. Put on one zero, their energies agreed within 0.13 meV per atom in nine of ten, but about one magnetic run in fifty ended in another state."}, "notes": ["A learned potential took the relaxation's first steps, and DFT finished it. No distortion of lower symmetry was looked for, except any that an order of spins or orbitals brings, so the crystal may be unstable against one.", "The values with spin–orbit coupling rest on a further run, with no atom moved. All the others leave it out.", "The hull is built from a list of measured and predicted phases of these elements, in the same method. Most of those were relaxed by a learned potential and then loosely by DFT, which in a few left the potential's cell as it was.", "In our tests the cohesive energies of 22 transition metals missed by 0.4 eV per atom on average, and a compound carries its elements' errors in proportion.", "The states at the Fermi level are averaged over about 0.1 eV.", "A label such as Ni1 counts that element's sites, in the structure's order.", "The formation energy is relative to hcp Y (ferromagnetic in r²SCAN, unlike the real metal; the moments lower that metal by about 40 meV per Y atom), ferromagnetic fcc Ni and trigonal Te.", "Our list of phases has no other structure of this formula, so none was compared."], "structure": {"cell": {"a": 6.757, "b": 4.034, "c": 11.049, "beta": 97.35}, "sites": [["Y", "2e", 0.1926, 0.25, 0.3335], ["Ni", "2e", 0.4655, 0.25, 0.5679], ["Ni", "2e", 0.9357, 0.25, 0.8973], ["Te", "2e", 0.5794, 0.25, 0.7999], ["Te", "2e", 0.7603, 0.25, 0.4412], ["Te", "2e", 0.8544, 0.25, 0.1121]], "relaxed_in": "r²SCAN", "before_relaxation": {"source": "a calculated one from the Alexandria database", "space_group": "P2_1/m", "cell": {"a": 6.749, "b": 4.045, "c": 11.031, "beta": 97.71}, "sites": [["Y", "2e", 0.2009, 0.25, 0.3302], ["Ni", "2e", 0.4664, 0.25, 0.5705], ["Ni", "2e", 0.9361, 0.25, 0.899], ["Te", "2e", 0.5717, 0.25, 0.8049], ["Te", "2e", 0.7636, 0.25, 0.4423], ["Te", "2e", 0.8499, 0.25, 0.1153]]}}, "values": {"formation_energy_eV_per_atom": -0.663, "energy_above_hull_meV_per_atom": 144, "cohesive_energy_eV_per_atom": 4.04, "band_gap_eV": 0.0, "states_at_fermi_level_per_eV_per_atom": 0.77, "unenhanced_sommerfeld_coefficient_mJ_per_K2_per_mol_of_atoms": 1.81, "density_g_per_cm3": 6.55, "volume_Å3_per_atom": 24.89, "magnetic_order": "none", "formation_energy_with_spin_orbit_eV_per_atom": -0.658, "band_gap_with_spin_orbit_eV": 0.0, "states_at_fermi_level_with_spin_orbit_per_eV_per_atom": 0.76, "dimensions_of_bonding": 3, "is_polar": false, "nearest_neighbours_Å": {"Ni–Te": 2.48, "Y–Ni": 2.98}, "neighbours": {"Y": "5 Ni (1 at 2.98, 2 at 3.15 and 2 at 3.28 Å) and 6 Te at 3.03 to 3.29 Å [YTe₆ trigonal prism; 1 more Te at 3.87 Å]", "Ni1": "4 Te (2 at 2.52 and 2 at 2.58 Å), 2 Ni at 2.59 Å and 3 Y (1 at 2.98 and 2 at 3.15 Å) [NiTe₄ tetrahedron, angles 98 to 119°]", "Ni2": "4 Te (2 at 2.48, 1 at 2.50 and 1 at 2.51 Å), 2 Ni at 3.08 Å and 2 Y at 3.28 Å", "Te1": "2 Ni at 2.51 and 2.58 Å (125° apart) and 2 Y at 3.03 Å", "Te2": "3 Ni (2 at 2.52 and 1 at 2.58 Å) and 3 Y (2 at 3.19 and 1 at 3.29 Å)", "Te3": "3 Ni (2 at 2.48 and 1 at 2.50 Å) and 1 Y at 3.13 Å"}, "lowest_mixture_of_other_formulas": [{"formula": "Ni3Te2", "space_group": "R32", "share_of_atoms": 0.486, "formation_energy_eV_per_atom": -0.162, "structure_is_by_analogy": true}, {"formula": "Y2Te3", "space_group": "Fddd", "share_of_atoms": 0.417, "formation_energy_eV_per_atom": -1.698, "structure_is_from": "the Materials Project"}, {"formula": "Ni3Te4", "space_group": "Fd-3m", "share_of_atoms": 0.097, "formation_energy_eV_per_atom": -0.221, "structure_is_by_analogy": true}], "energy_above_that_mixture_meV_per_atom": 144}, "notes_on_the_results": {"notes": ["Through its 6 Te, Y shares edges with 4 Y and 5 Ni, and corners with 6 Ni. Through its 4 Te, Ni1 shares edges with 3 Y and 2 Ni, and corners with 5 Y and 3 Ni (Ni–Te–Ni 106 to 125°). Through its 4 Te, Ni2 shares edges with 2 Y and 2 Ni, and corners with 1 Y and 3 Ni (Ni–Te–Ni 109 to 125°).", "The Ni₃Te₂ in the mixture lies 14 meV per atom below a measured form, which is in space group P2_1/m (COD 1533591).", "No lower state came from starting with parallel or opposed spins."]}, "run_times": {"relaxation_and_ground_state": ["The learned potential PET-OMat, first guess at the structure, which DFT may not use (12 atoms): 11 s on 4 vCPUs (AMD EPYC).", "r²SCAN single point, 2 runs (12 atoms): 22 s (126 k-points, light settings) and 32 s (36 k-points, spin-polarised) on 4 vCPUs (Intel Xeon).", "r²SCAN single point, 9 runs (12 atoms): from 9 s to 34 s (both of those: 126 k-points, spin-polarised, light settings) on 16 vCPUs, summing to 3.1 min.", "r²SCAN relaxation (12 atoms, 150 k-points, 7 steps): 28 s on 16 vCPUs (Intel Xeon).", "r²SCAN single point with band energies (12 atoms, 150 k-points, bands at 241 k-points): 21 s on 16 vCPUs (Intel Xeon).", "r²SCAN single point with density of states (12 atoms, 72 k-points, 576-point k-mesh for the density of states): 17 s on 16 vCPUs (Intel Xeon).", "r²SCAN+SOC single point with density of states (12 atoms, 72 k-points, 576-point k-mesh for the density of states): 63 s on 16 vCPUs (Intel Xeon).", "Together these used 88 vCPU-minutes."]}}